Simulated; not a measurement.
{"formula": "Hf3Ru4Zn", "space_group": "P4/mmm", "property": "plasma frequency and Fermi velocity", "method": {"name": "r²SCAN", "program": "The DFT code and BoltzTraP2 26.3.1", "known_error": "In our tests on 28 metals, its plasma frequencies missed the measured ones by 13% in the median and were mostly too high, most of all in the magnets Fe and FeSn, at 1.7 and 2.6 times the measured."}, "notes": ["BoltzTraP2 interpolated the bands from 1012 irreducible k-points. The sums over the Fermi surface are at 300 K, without spin–orbit coupling. The plasma frequency is Drude's, unscreened. All electrons are taken to have one mean free path λ, which isn't calculated. Correlations that make electrons heavier are left out."], "values": {"plasma_frequency_eV": 4.92, "rms_fermi_velocity_1e5_m_per_s": 5.91, "resistivity_times_mean_free_path_1e-16_ohm_m2": 12.7, "lowest_plasma_frequency_eV": 4.9, "highest_plasma_frequency_eV": 4.93, "resistivity_times_mean_free_path_along_best_axis_1e-16_ohm_m2": 12.0, "resistivity_times_mean_free_path_along_worst_axis_1e-16_ohm_m2": 13.1}, "structure": {"cell": {"a": 3.21, "c": 12.399}, "sites": [["Hf", "1a", 0, 0, 0], ["Hf", "2g", 0, 0, 0.2644], ["Ru", "2h", 0.5, 0.5, 0.1286], ["Ru", "2h", 0.5, 0.5, 0.3864], ["Zn", "1b", 0, 0, 0.5]], "relaxed_in": "r²SCAN", "starting_structure": "a calculated one from the Alexandria database"}, "ground_state": {"method": "r²SCAN", "program": "dft", "energy_above_hull_meV_per_atom": 20, "magnetic_order": "none"}, "notes_on_the_results": {"notes": ["The plasma frequency is 4.93 eV in the ab plane and 4.90 along c, with a root mean square of 4.92. On their own k-mesh, these sums have 0.42 states per eV and atom at the Fermi level.", "The resistivity times λ is 13.1 × 10⁻¹⁶ Ω m² in the ab plane and 12.0 along c, with a harmonic mean of 12.7."]}, "run_times": {"this_property": ["r²SCAN single point with band energies, 2 runs (8 atoms, 324 k-points): 17 s (bands at 72 k-points) and 24 s (bands at 168 k-points) on 4 vCPUs (AMD EPYC).", "r²SCAN single point with band energies, 5 runs (8 atoms, 324 k-points): from 14 s (bands at 396 k-points) to 21 s (bands at 1,012 k-points) on 16 vCPUs (AMD EPYC), summing to 83 s.", "BoltzTraP2, band interpolation and Boltzmann transport, 4 runs (8 atoms, 7 bands): from 9 s (72 irreducible k-points) to 19 s (1,012 irreducible k-points) on 4 vCPUs, summing to 51 s.", "Together these used 28 vCPU-minutes."]}}